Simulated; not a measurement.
{"formula": "Zr3Fe4Ge4", "space_group": "Immm", "property": "orbital make-up of the electronic states", "method": {"name": "r²SCAN, with Löwdin's projections of the states", "program": "our DFT code", "known_error": "In our tests on 61 crystals, our DFT code and VASP agreed within 0.05 eV on a centre and 1 point on a share nine times in ten, but another choice of orbitals often changes a share by 10 to 60% of itself, and typically moves a centre by 0.1 eV, or by 0.3 for an early metal's d and 0.7 for a metal's p."}, "notes": ["Our DFT code projects the states on free atoms' orbitals, made orthogonal by Löwdin's method, and our own script averages over energy, so counts and shares are approximate.", "A shell's centre is the mean energy of the middle 80% of its filled states, over all its element's atoms, and its marks are the means around their 10% and 90% points. Its count includes its share of the bonds, so a formally empty shell has one too.", "Energies are from the Fermi level, and states are counted down to −12 eV, or −17 for Zr 4d, Ge 4s and Ge 4p. A shell may have gaps between its marks, so its centre is a mean and needn't be a level. Weight in a distant band can pull a mark far out, and the centre too.", "Densities of states are of both spins, and are converged to about 5%, except beside narrow peaks and in dips. Those at the Fermi level are averaged over about 0.1 eV, so beside a steep edge they take in its tail.", "The rest of the states lies in shells that aren't named, such as most elements' outer s, or in no orbital, as between the atoms. Most metals' empty p shells aren't projected on, so their neighbours' counts and shares take in part of that weight.", "The remaining notes are on the crystal's structure and ground state.", "r²SCAN puts the magnetic metals Cr, Fe and Co too low in energy beside many of their compounds, so one that has been made can seem unstable, most of all where that element is among its competing phases.", "r²SCAN can give a metal moments that are too large, or that the real one lacks, and can choose the wrong order."], "caution": "The crystal's structure or ground state is in some doubt; see the notes after the results.", "structure": {"cell": {"a": 3.975, "b": 6.632, "c": 13.093}, "sites": [["Zr", "2a", 0, 0, 0], ["Zr", "4j", 0.5, 0, 0.3731], ["Fe", "8l", 0, 0.3154, 0.3253], ["Ge", "4h", 0, 0.1986, 0.5], ["Ge", "4i", 0, 0, 0.2208]], "relaxed_in": "r²SCAN", "starting_structure": "a calculated one, made by putting other elements into a structure from the Materials Project or the Crystallography Open Database and relaxing it with the learned potential PET-OMat"}, "values": {"filled_shells": {"Zr 4d": {"electrons_per_atom": 3.2, "centre_eV": -2.46, "lower_mark_eV": -6.8, "upper_mark_eV": -0.5}, "Fe 3d": {"electrons_per_atom": 6.8, "centre_eV": -2.59, "lower_mark_eV": -4.4, "upper_mark_eV": -0.7}, "Ge 4s": {"electrons_per_atom": 1.4, "centre_eV": -9.61, "lower_mark_eV": -10.9, "upper_mark_eV": -6.0}, "Ge 4p": {"electrons_per_atom": 3.2, "centre_eV": -3.63, "lower_mark_eV": -5.9, "upper_mark_eV": -1.4}}, "states_at_the_fermi_level_per_eV_per_atom": 0.49, "mean_states_per_eV_per_atom_in_ranges_from_the_fermi_level": {"−1.5 to 0 eV": 0.75, "−0.3 to 0 eV": 0.55, "0 to 0.3 eV": 0.53, "0 to 1.5 eV": 0.66}, "shares_at_the_fermi_level_percent": {"Fe 3d": 54, "Zr 4d": 31, "Ge 4p": 9, "Ge 4s": 1, "the rest": 5}, "states_at_the_fermi_level_per_eV_per_atom_of_its_element": {"Zr 4d": 0.56, "Fe 3d": 0.73, "Ge 4s": 0.009, "Ge 4p": 0.12}}, "ground_state": {"method": "r²SCAN", "program": "our DFT code", "energy_above_hull_meV_per_atom": 36, "magnetic_order": "antiferromagnetic"}, "notes_on_the_results": {"notes": ["Within 1.5 eV of the Fermi level the density of states, per eV and atom and averaged over about 0.1 eV, is highest (1.10) at −1.00 eV. Within 1.5 eV of the Fermi level it is lowest (0.47) at +0.10 eV.", "The remaining notes are on the crystal's structure and ground state.", "In its magnetic order, a distortion shifts atoms by up to 0.03 Å, which is averaged out in the structure that is given."]}, "run_times": {"this_property": ["Our DFT code, r²SCAN single point with density of states (22 atoms, 180 k-points, 1,210-point k-mesh for the density of states, spin-polarised): 3.3 min on 16 vCPUs (AMD EPYC)."]}}